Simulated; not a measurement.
{"formula": "Ta3N5", "space_group": "Cmcm", "property": "the electronic and static permittivities, Born charges and optical vibrations at Γ", "method": {"name": "the dielectric response, starting from the crystal as relaxed in HSE06+D3", "program": "our DFT code", "run_in": "HSE06+D3", "as_run": ["Our DFT code calculated the response to a field and the vibrations at Γ by perturbation theory in HSE06+D3, for the relaxed crystal. The force constants come from a coarser k-mesh than usual, and are corrected by the change that r²SCAN shows between the two."], "by_quantity": ["birefringence: HSE06+D3, of the electrons alone, at long wavelengths; in size", "refractive index: HSE06+D3, of the electrons alone, at long wavelengths"], "in_general": "Perturbation theory gives the electronic permittivity and, except in most magnets, the Born charges. Where it can't take the ground state's functional, another stands in. Harmonic vibrations give the ions' part. Against measurements, r²SCAN's electronic permittivity was typically 5% off (HSE06's 2%), at worst 31% high or 66% low, and the top frequency 3%. Across 120 crystals, r²SCAN's static permittivity was typically 4% off below 20, and 21% above. Our DFT code gives the electrons' response and force constants. A repeat uses VASP. Our own scripts take slopes where runs give only forces or Berry phases, impose symmetry and sum rules, find the modes, and apply Gonze and Lee's formulas.", "caveats": ["Those differ slightly, which adds to the error of any difference between the runs, and can by itself fail a check."]}, "notes": ["Our DFT code calculated the response to a field and the vibrations at Γ by perturbation theory in HSE06+D3, for the relaxed crystal. The force constants come from a coarser k-mesh than usual, and are corrected by the change that r²SCAN shows between the two."], "structure": {"cell": {"a": 3.848, "b": 10.178, "c": 10.202}, "sites": [["Ta", "4c", 0, 0.1968, 0.25], ["Ta", "8f", 0, 0.1336, 0.56], ["N", "4c", 0, 0.7634, 0.25], ["N", "8f", 0, 0.0469, 0.1191], ["N", "8f", 0, 0.3078, 0.0738]], "relaxed_in": "HSE06+D3", "starting_structure": "a measured one from the Crystallography Open Database"}, "values": {"electronic_permittivity": 8.39, "static_permittivity": 35.7, "refractive_index": 2.897, "birefringence": 0.087, "lowest_optical_vibration_at_Γ_in_cm⁻¹": 91, "highest_vibration_at_Γ_without_the_longitudinal_shift_in_cm⁻¹": 936, "highest_vibration_at_Γ_with_the_longitudinal_shift_in_cm⁻¹": 1005}, "notes_on_the_results": {"notes": ["Electronic permittivity ε∞, with the ions held: 8.39 along a, 8.64 along b and 8.14 along c, with a mean of 8.39. Well below the gap and above the vibrations, the mean gives a refractive index of 2.897, and the birefringence is 0.087.", "Born charges in e, as means over directions: Ta1 +7.31 (principal values +6.54, +6.86 and +8.55), Ta2 +6.74 (principal values +5.52, +6.92 and +7.79), N1 −4.25 (principal values −6.07, −4.07 and −2.62), N2 −4.01 (principal values −6.78, −4.17 and −1.09), N3 −4.26 (principal values −6.22, −3.56 and −3.00).", "Static permittivity, with the ions free and the cell held: 28.2 along a, 33.4 along b and 45.4 along c, with a mean of 35.7. Of the 27.3 that the ions add to the mean, 5.71 comes from the vibration at 341 cm⁻¹ (kinetic energy 92% N), 5.56 from that at 499 cm⁻¹ (94% N) and 5.07 from that at 298 cm⁻¹ (88% N and 12% Ta). The lowest vibration that adds 0.1 or more is at 96 cm⁻¹ (93% Ta), and adds 2.02. The polar vibrations' mean frequency, weighted by what each adds and taken over inverse squares, is 249 cm⁻¹.", "Optical vibrations at Γ, without the longitudinal shift, run from 91 to 936 cm⁻¹, and number 45. The lowest one's kinetic energy is 92% Ta, and the highest one's 100% N. With the field that a long polar wave brings, the highest frequency in any direction is 1005 cm⁻¹."]}, "run_times": {"this_calculation": ["Our DFT code, HSE06+D3 DFPT Γ-point phonons with their ground state (16 atoms, 24 k-points): 5.3 min on 16 vCPUs (Intel Xeon).", "Our DFT code, r²SCAN DFPT Γ-point phonons with their ground state, 2 runs (16 atoms): 29 s (24 k-points) and 47 s (80 k-points) on 16 vCPUs (Intel Xeon).", "Our DFT code, HSE06 single point (16 atoms, 24 k-points): 31 s on 16 vCPUs (Intel Xeon).", "Our DFT code, HSE06 DFPT permittivity and Born charges with their ground state (16 atoms, 24 k-points): 11 min on 16 vCPUs (Intel Xeon).", "Our DFT code, HSE06 DFPT permittivity and Born charges with their ground state (16 atoms, 96 k-points): 23 min on 32 vCPUs (AMD EPYC).", "Our DFT code, r²SCAN DFPT permittivity and Born charges with their ground state (16 atoms, 24 k-points): 91 s on 4 vCPUs (Intel Xeon).", "Our DFT code, r²SCAN DFPT permittivity and Born charges with their ground state (16 atoms, 80 k-points, further k-points of its own for the field's response): 62 s on 16 vCPUs (Intel Xeon).", "Together these used 17 vCPU-hours."]}}